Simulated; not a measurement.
{"formula": "Rb3Mn2Cl7", "space_group": "I4/mmm", "property": "phonon spectrum", "method": {"name": "harmonic phonons by finite displacements in r²SCAN+U+rVV10", "program": "The DFT code for the forces and phonopy 4.13 for the interpolation, with our own scripts for the force constants and sums", "known_error": "In our tests of r²SCAN on magnetic insulators, mostly with a U, the highest optical frequency at Γ, without any longitudinal shift, was typically 1% from the measured one and at worst 35% (17 crystals), and the entropy, which lacks the spins' part, up to 22% too low (4)."}, "notes": ["The force constants are from frozen waves at 8 distinct wavevectors, on a superlattice that is at least 14 Å across.", "Its magnetic state has less symmetry than its space group, as has any distortion that comes with it, which can split modes, and where it makes two kinds of one named point, the softer is listed.", "The LO–TO splitting is from Born charges and ε∞ found by perturbation theory with PBEsol+U, on the crystal as relaxed in PBEsol+U, with a U of 3.9 eV on Mn, so the longitudinal modes and the highest frequency are less sure than the rest.", "The optical frequencies at Γ are without the shift of the longitudinal modes.", "The sums over the modes are given whether or not the crystal survives to each temperature, and leave out anharmonicity, thermal expansion and the spins' part.", "An instability between the calculated wavevectors could be missed, as could a weak one to a uniform strain.", "The Debye temperature is that of a Debye spectrum with the same mean frequency, and can lie far from the usual one, which rests on the sound waves.", "The dispersion's lines are in the reciprocal axes of the conventional cell, and run from Γ up to the wave that doubles the primitive cell. A point with * is interpolated, which is least sure for the lowest branches, and can make a real mode imaginary. At ζ = 0 the longitudinal modes have their shift for that direction. The moments make some equivalent directions unlike. Each line is only one of those, and its indices don't say which.", "Wavevectors q are in the reciprocal axes of the conventional cell.", "The remaining notes are on the crystal's structure and ground state.", "In our tests on five chlorides and bromides, the gap in r²SCAN with a U was up to 1.5 eV too narrow.", "r²SCAN+U+rVV10 can choose the wrong magnetic order, or give one to a crystal that really has none."], "caution": "The crystal's structure or ground state is in some doubt; see the notes after the results.", "values": {"has_imaginary_modes": false, "highest_frequency_cm-1": 299, "optical_frequencies_at_gamma_cm-1": [37, 37, 53, 53, 68, 68, 73, 73, 75, 82, 94, 94, 96, 96, 97, 106, 110, 110, 110, 111, 120, 120, 122, 122, 138, 163, 221, 241, 249, 254, 254, 255, 255], "highest_longitudinal_frequency_at_gamma_cm-1": 292, "frequencies_at_zone_boundary_cm-1": {"q = (0, 0, 1)": [14, 14, 32, 32, 47, 54, 54, 55, 69, 69, 72, 72, 78, 90, 95, 95, 96, 96, 109, 110, 110, 111, 120, 120, 122, 122, 124, 160, 162, 227, 254, 254, 255, 255, 259, 271], "q = (1/2, 1/2, 0)": [33, 36, 52, 53, 54, 57, 61, 61, 63, 63, 70, 70, 72, 76, 80, 99, 103, 107, 132, 132, 136, 149, 149, 158, 160, 166, 180, 181, 194, 194, 195, 195, 215, 222, 288, 298], "q = (1/2, 0, 1/2)": [41, 50, 52, 55, 57, 58, 59, 61, 68, 72, 73, 78, 80, 95, 101, 102, 107, 108, 117, 121, 121, 121, 121, 127, 138, 146, 153, 173, 196, 200, 216, 227, 250, 252, 266, 275]}, "dispersion_cm-1": {"(ζ, 0, 0)": {"ζ = 0": [0, 0, 0, 37, 37, 53, 53, 68, 73, 73, 75, 75, 82, 94, 95, 97, 97, 97, 106, 109, 109, 109, 111, 120, 120, 121, 138, 162, 163, 221, 241, 249, 254, 254, 255, 292], "ζ = 1/2*": [41, 50, 52, 55, 57, 58, 59, 61, 69, 71, 73, 78, 80, 95, 101, 102, 107, 108, 117, 120, 121, 121, 122, 126, 138, 146, 153, 173, 196, 199, 216, 227, 250, 252, 266, 275], "ζ = 1": [14, 14, 32, 32, 47, 54, 54, 55, 69, 69, 72, 72, 78, 90, 95, 95, 96, 96, 109, 110, 110, 111, 120, 120, 122, 122, 124, 160, 162, 227, 254, 254, 255, 255, 259, 271]}, "(ζ, ζ, 0)": {"ζ = 0": [0, 0, 0, 37, 37, 53, 53, 68, 73, 73, 75, 75, 82, 94, 95, 97, 97, 97, 106, 109, 109, 109, 111, 120, 120, 121, 138, 162, 163, 221, 241, 249, 254, 254, 255, 292], "ζ = 1/4*": [40, 45, 49, 53, 56, 60, 61, 65, 67, 73, 73, 77, 80, 86, 89, 90, 97, 104, 124, 128, 130, 133, 135, 135, 147, 152, 154, 160, 173, 185, 224, 224, 226, 228, 295, 296], "ζ = 1/2": [33, 36, 52, 53, 54, 57, 61, 61, 63, 63, 70, 70, 72, 76, 80, 99, 103, 107, 132, 132, 136, 149, 149, 158, 160, 166, 180, 181, 194, 194, 195, 195, 215, 222, 288, 298]}, "(0, 0, ζ)": {"ζ = 0": [0, 0, 0, 37, 37, 53, 53, 68, 68, 73, 73, 75, 82, 94, 94, 97, 97, 103, 106, 109, 109, 109, 111, 120, 120, 121, 121, 158, 163, 235, 249, 254, 254, 255, 255, 273], "ζ = 1/2*": [9, 9, 26, 35, 35, 54, 54, 68, 68, 68, 73, 73, 85, 89, 94, 94, 96, 96, 109, 109, 109, 111, 119, 120, 120, 122, 122, 159, 163, 230, 254, 254, 254, 255, 255, 272], "ζ = 1": [14, 14, 32, 32, 47, 54, 54, 55, 69, 69, 72, 72, 78, 90, 95, 95, 96, 96, 109, 110, 110, 111, 120, 120, 122, 122, 124, 160, 162, 227, 254, 254, 255, 255, 259, 271]}}, "density_of_states": {"bin_width_cm-1": 20, "percent_of_modes": [0, 3, 14, 20, 9, 9, 12, 8, 4, 4, 3, 5, 3, 1, 5]}, "mean_frequency_cm-1": 125, "mean_frequency_by_element_cm-1": {"Rb": 66, "Mn": 156, "Cl": 141}, "debye_temperature_of_the_mean_frequency_K": 240, "widest_gap_cm-1": 0, "zero_point_energy_meV_per_atom": 23.2, "vibrational_free_energy_meV_per_atom": {"50 K": 22, "100 K": 15, "200 K": -11, "298 K": -49, "600 K": -210, "1000 K": -483}, "vibrational_entropy_J_per_K_mol_atoms": {"50 K": 7.1, "100 K": 17.8, "200 K": 32.4, "298 K": 41.9, "600 K": 58.9, "1000 K": 71.6}, "isochoric_heat_capacity_J_per_K_mol_atoms": {"50 K": 11.5, "100 K": 18.8, "200 K": 23.0, "298 K": 24.0, "600 K": 24.7, "1000 K": 24.9}, "isochoric_specific_heat_at_298_K_J_per_g_K": 0.469, "mean_on_site_force_constant_N_per_m": {"Rb": 25, "Mn": 90, "Cl": 52}, "rms_displacement_along_one_axis_at_298_K_Å": {"Rb": 0.162, "Mn": 0.112, "Cl": 0.157}, "rms_displacement_along_one_axis_at_0_K_Å": {"Rb": 0.058, "Mn": 0.049, "Cl": 0.067}, "rms_displacement_by_axis_at_298_K_Å": {"Rb": {"c": 0.142, "perpendicular to c": 0.171}, "Mn": {"c": 0.12, "perpendicular to c": 0.107}, "Cl": {"c": 0.155, "perpendicular to c": 0.159}}}, "structure": {"cell": {"a": 5.03, "c": 26.048}, "sites": [["Rb", "2a", 0, 0, 0], ["Rb", "4e", 0, 0, 0.1815], ["Mn", "4e", 0, 0, 0.4015], ["Cl", "2b", 0, 0, 0.5], ["Cl", "4e", 0, 0, 0.3057], ["Cl", "8g", 0, 0.5, 0.0947]], "relaxed_in": "r²SCAN+U+rVV10 (U = 1.7 eV on Mn)", "starting_structure": "a calculated one from the Materials Project"}, "ground_state": {"method": "r²SCAN+U+rVV10", "program": "dft", "energy_above_hull_meV_per_atom": 0, "magnetic_order": "antiferromagnetic"}, "notes_on_the_results": {"notes": ["The zone's boundary is listed only where a wave doubles the cell. The softest mode there has 42% of its kinetic energy on Rb, 40% on Cl and 18% on Mn, and moves the atoms mostly perpendicular to c.", "The spectrum has no gap wider than 6 cm⁻¹.", "The forces are those of its calculated antiferromagnetic order at 0 K.", "The remaining notes are on the crystal's structure and ground state.", "Learned potentials relaxed some other structures of this formula and put them higher, and DFT didn't calculate them, so one may still be lower."]}, "run_times": {"this_property": ["r²SCAN+U+rVV10 single point, 77 runs (spin-polarised): from 27 s (24 atoms, 48 k-points) to 3.3 min (48 atoms, 24 k-points) on 16 vCPUs, summing to 1.9 h.", "PBEsol+U single point (24 atoms, 24 k-points, spin-polarised): 19 s on 4 vCPUs (AMD EPYC).", "PBEsol+U single point (24 atoms, 64 k-points, spin-polarised): 13 s on 16 vCPUs (AMD EPYC).", "PBEsol+U relaxation (24 atoms, 24 k-points, spin-polarised, 4 steps): 15 s on 16 vCPUs (AMD EPYC).", "PBEsol+U single point with band energies, 2 runs (24 atoms, 64 k-points, spin-polarised): 22 s (bands at 28 k-points) and 30 s (bands at 40 k-points) on 16 vCPUs (AMD EPYC).", "PBEsol+U DFPT permittivity and Born charges with their ground state (24 atoms, 24 k-points, 48-point k-mesh for the field's response in a reduced basis, spin-polarised): 5.2 min on 16 vCPUs (AMD EPYC).", "phonopy, phonon spectrum and thermal properties from given force constants (12 atoms): 6 s on 4 vCPUs (Intel Xeon).", "phonopy, phonon density of states from given force constants (12 atoms): 3 s on 4 vCPUs (Intel Xeon).", "phonopy, phonon dispersion from given force constants (12 atoms): 2 s on 4 vCPUs (Intel Xeon).", "Together these used 32 vCPU-hours."]}}